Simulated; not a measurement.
{"formula": "NbFe3Ni12", "space_group": "P4/mmm", "property": "relaxed structure and formation energy", "method": {"name": "r²SCAN", "program": "dft", "known_error": "On magnetic metals in our tests, it missed measured formation enthalpies by 0.08 eV per atom and volumes by 2% on average. Its competing phases and elements may have used any of our builds. Put on one zero, their energies agreed within 0.13 meV per atom in nine of ten, but about one magnetic run in fifty ended in another state."}, "notes": ["A learned potential took the relaxation's first steps, and DFT finished it. No distortion of lower symmetry was looked for, except any that an order of spins or orbitals brings, so the crystal may be unstable against one.", "The hull is built from a list of measured and predicted phases of these elements, in the same method. Most of those were relaxed by a learned potential and then loosely by DFT, which in a few left the potential's cell as it was.", "In our tests the cohesive energies of 22 transition metals missed by 0.4 eV per atom on average, and a compound carries its elements' errors in proportion.", "The states at the Fermi level are averaged over about 0.1 eV.", "A label such as Fe1 counts that element's sites, in the structure's order.", "The formation energy is relative to bcc Nb, ferromagnetic bcc Fe and ferromagnetic fcc Ni.", "Our list of phases has no other structure of this formula, so none was compared.", "r²SCAN puts the magnetic metals Cr, Fe and Co too low in energy beside many of their compounds, so one that has been made can seem unstable, most of all where that element is among its competing phases. In our tests, the formation energies of CoSb, Co₂P, Zr₂Co, HfCo₂, FeGe, FeSi and Cr₃Si lay about 0.1 to 0.2 eV per atom above measured ones, but those of Pt's alloys with Cr or Fe (CrPt₃, FePt, FePt₃ and Fe₃Pt) lay about as far below.", "r²SCAN can give a metal moments that are too large, or that the real one lacks, and can choose the wrong order."], "caution": "Some of these results are doubtful; see the notes after them.", "values": {"formation_energy_eV_per_atom": -0.145, "energy_above_hull_meV_per_atom": 23, "cohesive_energy_eV_per_atom": 4.91, "band_gap_eV": 0.0, "states_at_fermi_level_per_eV_per_atom": 0.56, "unenhanced_sommerfeld_coefficient_mJ_per_K2_per_mol_of_atoms": 1.32, "density_g_per_cm3": 8.97, "volume_Å3_per_atom": 11.17, "magnetic_order": "antiferromagnetic", "kind_of_order_is_decided_in_this_method": false, "net_moment_μB_per_formula_unit": 0.0, "dimensions_of_bonding": 3, "is_polar": false, "nearest_neighbours_Å": {"Fe–Ni": 2.46, "Ni–Ni": 2.49, "Nb–Ni": 2.51}, "neighbours": {"Nb": "12 Ni (4 at 2.51 and 8 at 2.57 Å) [cuboctahedron]", "Fe1 and Fe2": "12 Ni at 2.46 to 2.51 Å [cuboctahedron]", "Ni1": "4 Nb at 2.51 Å and 8 Ni at 2.57 Å [cuboctahedron]", "Ni2 and Ni3": "8 Ni at 2.49 Å and 4 Fe at 2.51 Å [cuboctahedron]", "Ni4": "8 Ni (2 at 2.49, 4 at 2.51 and 2 at 2.57 Å), 2 Fe at 2.51 Å and 2 Nb at 2.57 Å [cuboctahedron]", "Ni5": "4 Fe (2 at 2.46 and 2 at 2.49 Å) and 8 Ni (4 at 2.49 and 4 at 2.51 Å) [cuboctahedron]"}, "shortest_distances_of_other_pairs_Å": {"Fe–Fe": 3.45, "Nb–Nb": 3.55, "Nb–Fe": 3.63}, "lowest_mixture_of_other_formulas": [{"formula": "FeNi3", "space_group": "Pm-3m", "share_of_atoms": 0.75, "formation_energy_eV_per_atom": -0.13, "structure_is_from": "the Materials Project"}, {"formula": "NbNi3", "space_group": "Pmmn", "share_of_atoms": 0.25, "formation_energy_eV_per_atom": -0.281, "structure_is_from": "the Materials Project"}], "energy_above_that_mixture_meV_per_atom": 23}, "structure": {"cell": {"a": 3.553, "c": 14.15}, "sites": [["Nb", "1a", 0, 0, 0], ["Fe", "1b", 0, 0, 0.5], ["Fe", "2g", 0, 0, 0.2565], ["Ni", "1c", 0.5, 0.5, 0], ["Ni", "1d", 0.5, 0.5, 0.5], ["Ni", "2h", 0.5, 0.5, 0.2537], ["Ni", "4i", 0, 0.5, 0.1308], ["Ni", "4i", 0, 0.5, 0.3772]], "relaxed_in": "r²SCAN", "before_relaxation": {"source": "a calculated one from the Alexandria database", "space_group": "P4/mmm", "cell": {"a": 3.585, "c": 14.307}, "sites": [["Nb", "1a", 0, 0, 0], ["Fe", "1b", 0, 0, 0.5], ["Fe", "2g", 0, 0, 0.257], ["Ni", "1c", 0.5, 0.5, 0], ["Ni", "1d", 0.5, 0.5, 0.5], ["Ni", "2h", 0.5, 0.5, 0.254], ["Ni", "4i", 0, 0.5, 0.1311], ["Ni", "4i", 0, 0.5, 0.3772]]}}, "notes_on_the_results": {"notes": ["The relaxed crystal is itself among the listed phases, one from Alexandria.", "The magnetic order is undecided, since the lowest states are too close to rank with confidence."]}, "run_times": {"relaxation_and_ground_state": ["The learned potential PET-OMat, first guess at the structure, which DFT may not use (16 atoms): 8 s on 4 vCPUs (AMD EPYC).", "r²SCAN single point, 16 runs: from 12 s (16 atoms, 50 k-points, spin-polarised) to 5.2 min (32 atoms, 128 k-points, spin-polarised, light settings) on 4 vCPUs, summing to 25 min.", "r²SCAN single point, 7 runs (32 atoms, spin-polarised): from 15 s (100 k-points, light settings) to 1.8 min (676 k-points) on 16 vCPUs, summing to 4.7 min.", "r²SCAN relaxation (16 atoms, 256 k-points, spin-polarised, 5 steps): 1.7 min on 4 vCPUs (Intel Xeon Platinum 8375C).", "r²SCAN single point with band energies (32 atoms, 676 k-points, bands at 96 k-points, spin-polarised): 1.7 min on 16 vCPUs (AMD EPYC).", "Together these used 3.5 vCPU-hours."]}}